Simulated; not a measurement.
{"formula": "HgTeI", "space_group": "C2/m", "property": "effective masses", "method": {"name": "r²SCAN+rVV10 without spin–orbit coupling or phonons, as the bare bands' conductivity masses, averaged over each edge's carriers at 300 K", "program": "The DFT code and BoltzTraP2 26.3.1", "known_error": "In our tests against HSE06 with spin–orbit coupling, r²SCAN's mean masses were 8% off for the electrons of 12 semiconductors and 13% off for the holes of nine, which were mostly too light."}, "notes": ["The layers lie in the bc plane.", "A carrier's mass is the harmonic mean over directions.", "The distance to the next band is the least at one k-point, among the states within 0.1 eV of the edge.", "Spin–orbit coupling on its heavy atoms can change the masses markedly.", "Coordinates of k are in the reciprocal axes of the conventional cell."], "caution": "The crystal's structure or ground state is in some doubt; see the notes after the results.", "values": {"electron_mass_mₑ": 0.2, "electron_masses_by_direction_mₑ": {"at 24° from [101]": 0.16, "along b": 0.18, "at 4° from [10−1]": 0.32}, "electron_mass_within_layers_mₑ": 0.19, "electron_density_of_states_mass_mₑ": 0.31, "effective_density_of_conduction_states_at_300_K_per_cm3": 4.4e+18, "conduction_bottom_at": "near k = (0.52, 0, 0.14)", "distance_to_the_next_conduction_band_eV": 0.63, "hole_mass_mₑ": 0.45, "hole_masses_by_direction_mₑ": {"along b": 0.18, "at 8° from [101]": 0.95, "at 20° from [10−1]": 6.1}, "hole_mass_within_layers_mₑ": 0.34, "hole_density_of_states_mass_mₑ": 1.1, "effective_density_of_valence_states_at_300_K_per_cm3": 3e+19, "valence_top_at": "zone-boundary point k = (1, 0, −0.5)", "distance_to_the_next_valence_band_eV": 0.72}, "structure": {"cell": {"a": 12.761, "b": 4.539, "c": 7.672, "beta": 96.84}, "sites": [["Hg", "4i", 0.0763, 0, 0.283], ["Te", "4i", 0.3959, 0, 0.9192], ["I", "4i", 0.1496, 0, 0.6473]], "relaxed_in": "r²SCAN+rVV10", "starting_structure": "a calculated one from the Alexandria database"}, "ground_state": {"method": "r²SCAN+rVV10", "program": "dft", "energy_above_hull_meV_per_atom": 21, "magnetic_order": "none"}, "notes_on_the_results": {"notes": ["The remaining notes are on the crystal's structure and ground state.", "The crystal's relaxation began in space group P-1 with 6 atoms in the primitive cell, and ended within 0.03 Å of the higher symmetry of space group C2/m.", "At its size, the gap in r²SCAN+rVV10 is typically 20 to 40% too narrow, by our tests, and can be under half the real one."]}, "run_times": {"this_property": ["r²SCAN+rVV10 single point with band energies, 5 runs (6 atoms, 48 k-points): from 8 s (bands at 287 k-points) to 18 s (bands at 320 k-points) on 16 vCPUs, summing to 55 s.", "r²SCAN+rVV10 single point with band energies (6 atoms, 48 k-points, bands at 1 k-point): 20 s on 4 vCPUs (Intel Xeon).", "BoltzTraP2, band interpolation and Boltzmann transport (6 atoms, 3 bands, 636 irreducible k-points): 8 s on 4 vCPUs (AMD EPYC).", "Together these used 17 vCPU-minutes."]}}